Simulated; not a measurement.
{"formula": "SrCa5", "space_group": "Amm2", "property": "plasma frequency and Fermi velocity", "method": {"name": "r²SCAN", "program": "The DFT code and BoltzTraP2 26.3.1", "known_error": "In our tests on 28 metals, its plasma frequencies missed the measured ones by 13% in the median and were mostly too high, most of all in the magnets Fe and FeSn, at 1.7 and 2.6 times the measured."}, "notes": ["BoltzTraP2 interpolated the bands from 987 irreducible k-points. The sums over the Fermi surface are at 300 K, without spin–orbit coupling. The plasma frequency is Drude's, unscreened. All electrons are taken to have one mean free path λ, which isn't calculated. Correlations that make electrons heavier are left out.", "These are the figures of the magnetic order that is given, and can change much with that order."], "caution": "The crystal's structure or ground state is in some doubt; see the notes after the results.", "structure": {"cell": {"a": 6.511, "b": 4.003, "c": 20.836}, "sites": [["Sr", "2a", 0, 0, 0], ["Ca", "2a", 0, 0, 0.3308], ["Ca", "2a", 0, 0, 0.6694], ["Ca", "2b", 0.5, 0, 0.1125], ["Ca", "2b", 0.5, 0, 0.4419], ["Ca", "2b", 0.5, 0, 0.778]], "relaxed_in": "r²SCAN", "starting_structure": "a calculated one from the Alexandria database"}, "values": {"plasma_frequency_eV": 1.44, "rms_fermi_velocity_1e5_m_per_s": 2.84, "resistivity_times_mean_free_path_1e-16_ohm_m2": 74.2, "lowest_plasma_frequency_eV": 1.26, "highest_plasma_frequency_eV": 1.68, "resistivity_times_mean_free_path_along_best_axis_1e-16_ohm_m2": 55.8, "resistivity_times_mean_free_path_along_worst_axis_1e-16_ohm_m2": 98.9}, "ground_state": {"method": "r²SCAN", "program": "dft", "energy_above_hull_meV_per_atom": 0, "magnetic_order": "ferromagnetic", "kind_of_order_is_decided_in_this_method": false}, "notes_on_the_results": {"notes": ["The plasma frequency is 1.68 eV along a, 1.35 along b and 1.26 along c, with a root mean square of 1.44.", "The resistivity times λ is 55.8 × 10⁻¹⁶ Ω m² along a, 80.7 along b and 98.9 along c, with a harmonic mean of 74.2.", "The mean plasma frequency is 0.74 eV for the majority spin and 1.24 eV for the minority spin, which add in squares. In these sums the two spins have 0.14 and 0.31 states per eV and atom, with root-mean-square velocities of 2.58 and 2.96 × 10⁵ m/s. With one relaxation time, the current's spin polarisation is 48%, in favour of the minority spin.", "The remaining notes are on the crystal's structure and ground state.", "The magnetic order is undecided, since a rougher run with opposed spins, which are slight within the atomic spheres, ended near or below parallel spins and wasn't followed up. DFT often gives a metal weak moments that the real one lacks, so this one's may not be real."]}, "run_times": {"this_property": ["r²SCAN single point with band energies, 7 runs (6 atoms, 336 k-points, spin-polarised): from 24 s (bands at 159 k-points) to 76 s (bands at 320 k-points) on 16 vCPUs, summing to 5.2 min.", "BoltzTraP2, band interpolation and Boltzmann transport, 4 runs (6 atoms, 14 bands): from 3 s (62 irreducible k-points) to 7 s (987 irreducible k-points) on 4 vCPUs (AMD EPYC), summing to 18 s.", "Together these used 84 vCPU-minutes."]}}